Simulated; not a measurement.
{"formula": "BaSrPd2In2", "space_group": "P-3m1", "property": "orbital make-up of the electronic states", "method": {"name": "r²SCAN, with Löwdin's projections of the states", "program": "our DFT code", "known_error": "In our tests on 61 crystals, our DFT code and VASP agreed within 0.05 eV on a centre and 1 point on a share nine times in ten, but another choice of orbitals often changes a share by 10 to 60% of itself, and typically moves a centre by 0.1 eV, or by 0.3 for an early metal's d and 0.7 for a metal's p."}, "notes": ["Our DFT code projects the states on free atoms' orbitals, made orthogonal by Löwdin's method, and our own script averages over energy, so counts and shares are approximate.", "A shell's centre is the mean energy of the middle 80% of its filled states, over all its element's atoms, and its marks are the means around their 10% and 90% points. Its count includes its share of the bonds, so a formally empty shell has one too.", "Energies are from the Fermi level, and states are counted down to −12 eV, or −17 for Ba 5p, In 5s and In 5p. A shell may have gaps between its marks, so its centre is a mean and needn't be a level. Weight in a distant band can pull a mark far out, and the centre too.", "Densities of states are of both spins, and are converged to about 5%, except beside narrow peaks and in dips. Those at the Fermi level are averaged over about 0.1 eV, so beside a steep edge they take in its tail.", "The rest of the states lies in shells that aren't named, such as most elements' outer s, or in no orbital, as between the atoms. Most metals' empty p shells aren't projected on, so their neighbours' counts and shares take in part of that weight.", "The empty d shells of Ba and Sr are projected on for the shares, and not for the counts.", "The d shells of Ba and Sr are wide enough to take in part of the neighbours' states, so their weight at the Fermi level can be too high.", "These states are calculated without spin–orbit coupling, which would split Ba 5p and In 5p."], "values": {"filled_shells": {"Ba 5p": {"electrons_per_atom": 6.0, "centre_eV": -13.92, "lower_mark_eV": -14.1, "upper_mark_eV": -13.8}, "Pd 4d": {"electrons_per_atom": 9.5, "centre_eV": -2.78, "lower_mark_eV": -3.4, "upper_mark_eV": -2.1}, "In 5s": {"electrons_per_atom": 1.5, "centre_eV": -5.51, "lower_mark_eV": -6.5, "upper_mark_eV": -1.6}, "In 5p": {"electrons_per_atom": 2.3, "centre_eV": -1.87, "lower_mark_eV": -3.7, "upper_mark_eV": -0.2}}, "states_at_the_fermi_level_per_eV_per_atom": 0.6, "mean_states_per_eV_per_atom_in_ranges_from_the_fermi_level": {"−1.5 to 0 eV": 0.43, "−0.3 to 0 eV": 0.64, "0 to 0.3 eV": 0.66, "0 to 1.5 eV": 0.66}, "shares_at_the_fermi_level_percent": {"In 5p": 49, "Ba 5d": 17, "Sr 4d": 12, "Pd 4d": 10, "In 5s": 3, "the rest": 9}, "states_at_the_fermi_level_per_eV_per_atom_of_its_element": {"Ba 5d": 0.59, "Sr 4d": 0.44, "Pd 4d": 0.18, "In 5s": 0.052, "In 5p": 0.89}}, "structure": {"cell": {"a": 4.706, "c": 8.934}, "sites": [["Ba", "1a", 0, 0, 0], ["Sr", "1b", 0, 0, 0.5], ["Pd", "2d", "1/3", "2/3", 0.2724], ["In", "2d", "1/3", "2/3", 0.7312]], "relaxed_in": "r²SCAN", "starting_structure": "a calculated one from the Alexandria database"}, "ground_state": {"method": "r²SCAN", "program": "our DFT code", "energy_above_hull_meV_per_atom": 82, "magnetic_order": "none"}, "notes_on_the_results": {"notes": ["Within 1.5 eV of the Fermi level the density of states, per eV and atom and averaged over about 0.1 eV, is highest (0.98) at +0.40 eV. It stays above half of that from −0.47 to +1.03 eV. Within 1.5 eV of the Fermi level it is lowest (0.32) at −0.70 eV."]}, "run_times": {"this_property": ["Our DFT code, r²SCAN single point with density of states, 2 runs (6 atoms, 324 k-points, 2,048-point k-mesh for the density of states): 14 s each on 16 vCPUs (AMD EPYC).", "Of these, the runs added for the analysis of the shells (methods run: r²SCAN) used 3.7 vCPU-minutes.", "Of these, the runs added for the analysis of the Fermi level (methods run: r²SCAN) used 3.7 vCPU-minutes.", "A calculation may also rest on runs that weren't added for it."]}}